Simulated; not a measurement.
{"title": "Ag dissolved in Nb", "series": ["Ag in elemental metals, between the sites", "Ag in elemental metals, on the host's site", "Guests in Nb, between the sites", "Guests in Nb, on the host's site"], "method": "Plane-wave PAW DFT in our DFT code, in a neutral periodic cell of the ideal crystal, of fixed size, at 0 K, with no zero-point energy or spin–orbit coupling. The learned potential PET-OMat-S 1.0 proposed starting structures, and gives none of the values. r²SCAN relaxed them with quicker settings: a 2×2×2 k-mesh, a smearing of 0.2 eV, coarser grids, larger cores for a host's late metals, and plane waves that fade out around 390 eV. r²SCAN's energies are single points at those structures, on a 5×5×5 mesh (interpolated from a coarser one) with that cutoff at 450 eV and a search for lower electronic and magnetic states, and are extrapolated from a smearing of 0.1 eV to none. PBEsol, RPBE and optB86b-vdW gave single points on the coarse mesh, with spin only where r²SCAN has moments and with those structures stretched to each one's own lattice, and take r²SCAN's correction for the mesh. As a second code, VASP repeated r²SCAN's single points on the coarse mesh, at 600 eV and with its own PAW datasets, and takes the same correction. It's left out where its run seems to have lost the guest's moment, or didn't converge.", "definitions": "A solution energy is that of putting one guest atom in the crystal, and is positive where that costs energy. The guest comes from face-centred cubic Ag. A removed host atom joins the host. A relaxation volume is by how much the defect would swell a free crystal, from the cell's pressure. The strain energy is roughly what that swelling would take off the solution energy, and hasn't been taken off. A route's highest saddle includes the making of any vacancy, and so is its activation energy in equilibrium, along its easiest direction. Routes and sites that aren't listed aren't compared, and may be lower.", "known_errors": "These solution energies haven't been checked against measurements. Fast diffusers' activation energies in Ti and Zr were on average 24% off the measured ones. That misses our mark for the values. In metals, solutes' activation energies by vacancies were on average 6% off the measured ones, and their differences 74%. That misses our mark for the differences. In tests, a final mesh 1.6 times as dense moved 9 solution energies by 0.03 eV on average (0.9% of their size, and 0.06 eV at most). Cells of twice the size moved 15 solution energies by 0.05 eV on average (1.4% of their size, and 0.19 eV at most). VASP in our DFT code's place moved 9 solution energies by 0.01 eV on average (0.3% of their size, and 0.03 eV at most).", "host": {"name": "Nb", "structure": "body-centred cubic", "space_group": "Im-3m (229)", "r²SCAN lattice constants, Å": [3.304, 3.304, 3.304], "r²SCAN bulk modulus, GPa": 175, "supercell": "108 sites, at least 14.02 Å from their images"}, "sites": {"on the Nb site": {"solution energy, eV": {"r²SCAN": 0.5, "PBEsol": 0.41, "RPBE": 0.53, "optB86b-vdW": 0.45, "r²SCAN in VASP": 0.5}, "agreement": "r²SCAN, PBEsol, RPBE and optB86b-vdW put it from 0.41 to 0.53 eV, a spread of 24% of r²SCAN's value.", "in r²SCAN": {"guest's nearest atoms' distances, Å": {"Nb": [2.91, 2.91, 2.91, 2.91, 2.91, 2.92, 2.92, 2.92, 3.29, 3.29, 3.3, 3.3, 3.3, 3.3]}, "guest's Bader charge, e": -1.09, "guest's Bader volume, Å³": 20.7, "guest's moment, μB": 0.0, "relaxation volume, Å³": -0.9, "those distances in the perfect crystal, Å": {"Nb": [2.86, 2.86, 2.86, 2.86, 2.86, 2.86, 2.86, 2.86, 3.3, 3.3, 3.3, 3.3, 3.3, 3.3]}, "guest's distance from the site, Å": 0.0, "largest move of a host atom, Å": 0.06, "strain energy of the fixed cell, eV": 0.0, "atoms around the guest (x y z from it, Å)": "Nb 1.68 1.68 -1.68; Nb 1.68 1.68 1.68; Nb -1.68 1.68 1.68; Nb -1.68 -1.68 1.68; Nb 1.68 -1.69 -1.68; Nb -1.68 -1.68 -1.68; Nb -1.69 1.69 -1.69; Nb 1.68 -1.69 1.69; Nb 0.00 3.29 0.00; Nb 3.29 0.00 0.00; Nb 0.00 -3.30 0.00; Nb -3.30 0.00 0.00; Nb 0.00 0.00 3.30; Nb 0.00 0.00 -3.30"}}, "added, as an interstitial": {"solution energy, eV": {"r²SCAN": 4.1, "PBEsol": 4.36, "RPBE": 4.21, "optB86b-vdW": 4.32, "r²SCAN in VASP": 4.11}, "agreement": "r²SCAN, PBEsol, RPBE and optB86b-vdW put it from 4.10 to 4.36 eV, a spread of 6% of r²SCAN's value.", "in r²SCAN": {"form": "The guest lies off the sites, 1.16 Å from the nearest. Empty or shared site: Nb (1.2 Å from the guest). An atom of Nb lies off the sites, 2.42 Å from the guest.", "guest's nearest atoms' distances, Å": {"Nb": [2.42, 2.55, 2.55, 2.76, 2.76, 3.06, 3.06, 3.07, 3.07]}, "guest's Bader charge, e": -1.2, "guest's Bader volume, Å³": 19.5, "guest's moment, μB": 0.0, "relaxation volume, Å³": 26.5, "atoms around the guest (x y z from it, Å)": "Nb 1.71 0.00 -1.71; Nb -1.09 -2.03 1.08; Nb -1.08 2.03 1.09; Nb -2.63 0.00 -0.82; Nb 0.82 0.00 2.64; Nb -0.79 -1.64 -2.46; Nb 2.46 1.64 0.79; Nb -0.79 1.64 -2.47; Nb 2.48 -1.64 0.79; Nb 0.82 -3.29 -0.82; Nb 0.82 3.30 -0.82", "strain energy of the fixed cell, eV": 0.2}}}, "compared": {"lowest of these sites": {"r²SCAN": "Nb site", "PBEsol": "Nb site", "RPBE": "Nb site", "optB86b-vdW": "Nb site", "r²SCAN in VASP": "Nb site"}, "each route's highest saddle over the guest on its lowest site, eV": {"as an interstitial": {"r²SCAN": 3.79, "PBEsol": 4.15, "RPBE": 3.85, "optB86b-vdW": 4.06, "r²SCAN in VASP": 3.8}, "by vacancies": {"r²SCAN": 3.5, "PBEsol": 3.56, "RPBE": 3.19, "optB86b-vdW": 3.46, "r²SCAN in VASP": 3.5}}, "lowest of these routes": {"r²SCAN": "by vacancies", "PBEsol": "by vacancies", "RPBE": "by vacancies", "optB86b-vdW": "by vacancies", "r²SCAN in VASP": "by vacancies"}}, "run_times": ["r²SCAN relaxation of the perfect supercell, in our DFT code (108 atoms): 98 s on 16 vCPUs (AMD EPYC).", "r²SCAN single points at the full cutoff, on the fine mesh with a search for lower electronic states, and on the coarse mesh, in our DFT code, 4 runs (108 to 109 atoms): 847 to 2,188 s each on 16 vCPUs (AMD EPYC, Intel Xeon).", "single points in PBEsol, RPBE, optB86b-vdW, in our DFT code, 3 runs (108 to 109 atoms): 216 to 1,890 s each on 8 vCPUs (AMD EPYC, Intel Xeon).", "relaxations of a reference crystal or molecule in each functional, in our DFT code, 4 runs (1 atoms): 4 to 16 s each on 8 vCPUs (AMD EPYC, Intel Xeon).", "a search for single sites' forms with the learned potential PET-OMat-S 1.0, which only proposes structures (108 atoms): 32 s on 4 vCPUs (Intel Xeon).", "r²SCAN relaxations of one site, in our DFT code (108 atoms): 213 s on 8 vCPUs (Intel Xeon).", "a search for forms and paths with the learned potential PET-OMat-S 1.0, which only proposes structures (109 atoms): 197 s on 8 vCPUs (Intel Xeon).", "a stretch of the search for the lowest path, which is many r²SCAN relaxations and elastic bands, in our DFT code, 3 runs (109 atoms): 2,070 to 3,629 s each on 16 vCPUs (AMD EPYC, Intel Xeon)."]}